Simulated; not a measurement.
{"formula": "HfAuGa", "space_group": "P-6m2", "property": "Seebeck coefficient against doping and temperature", "of": {"carriers": "holes"}, "method": {"name": "Boltzmann equation at a constant relaxation time, on r²SCAN's bands with spin–orbit coupling", "program": "The DFT code and BoltzTraP2 26.3.1", "known_error": "In our tests on six undoped semimetals at 300 K, it had the wrong sign in four, and missed the measured coefficients by 9 to 177 μV/K. In later tests with the DFT code on ScAs and WSi₂, whose bands overlap by over 1 eV, it had the right signs, and missed their small coefficients by up to 7 μV/K. Our only test on a doped crystal whose bands overlap by over 0.1 eV in r²SCAN was Cu₃SbSe₄, which is really a semiconductor, and there it missed measured coefficients by up to 340 μV/K."}, "notes": ["Each mass is that of one parabolic band with as many holes and the same conductivity or Seebeck coefficient. Those are of the holes alone, and count the undoped crystal's own among them.", "The values without an axis are for grains of all orientations side by side.", "While one sign of carrier conducts, the coefficient depends on how the relaxation time changes with energy, and not on its length. The second set of values has scattering in proportion to the density of states, which in doped crystals missed measurements by more, nearly always falling short, and sometimes had the wrong sign. Among undoped semimetals it had the measured sign in CoSi, NbP, NbAs, TaAs and ScAs, but on r²SCAN's bands not in Fe₂VAl.", "Doping only moves the Fermi level in the static crystal's bands, which is crude at 10²¹ per cm³. Phonon drag and polarons are left out, and whether the crystal can be so doped or so heated isn't calculated.", "The remaining notes are on the crystal's structure and ground state.", "A real form can lie above another if it is made at high pressure or temperature. DFT can also misrank two forms, as r²SCAN puts rutile above anatase, and hcp Co above bcc."], "caution": "Some of these results are doubtful; see the notes after them.", "structure": {"cell": {"a": 4.323, "c": 6.715}, "sites": [["Hf", "1a", 0, 0, 0], ["Hf", "1b", 0, 0, 0.5], ["Au", "2h", "1/3", "2/3", 0.2114], ["Ga", "2i", "2/3", "1/3", 0.2919]], "relaxed_in": "r²SCAN", "starting_structure": "a calculated one from the Materials Project"}, "values": {"net_doping_per_cm3": [1e+18, 1e+19, 1e+20, 1e+21], "seebeck_coefficient_microvolt_per_K": {"300 K": [-16, -16, -16, -3], "600 K": [-17, -17, -17, 0], "900 K": [-14, -14, -13, 2]}, "seebeck_coefficient_with_scattering_by_density_of_states_microvolt_per_K": {"300 K": [70, 71, 78, 80], "600 K": [98, 98, 98, 61], "900 K": [86, 86, 84, 49]}, "seebeck_coefficient_by_axis_microvolt_per_K": {"a": {"300 K": [-5, -5, -5, 3], "600 K": [0, 0, 1, 10], "900 K": [8, 8, 9, 15]}, "c": {"300 K": [-49, -49, -49, -31], "600 K": [-70, -70, -70, -45], "900 K": [-80, -80, -79, -54]}}, "conductivity_over_relaxation_time_1e18_per_ohm_m_s": {"300 K": [110, 110, 110, 97], "600 K": [110, 110, 110, 100], "900 K": [110, 110, 110, 110]}, "conductivity_over_relaxation_time_by_axis_1e18_per_ohm_m_s": {"a": {"300 K": [120, 120, 120, 120], "600 K": [120, 120, 120, 130], "900 K": [130, 130, 130, 130]}, "c": {"300 K": [81, 81, 78, 52], "600 K": [83, 82, 80, 57], "900 K": [85, 85, 83, 63]}}, "undoped_seebeck_coefficient_microvolt_per_K": {"300 K": -16, "600 K": -17, "900 K": -14}, "undoped_seebeck_coefficient_with_scattering_by_density_of_states_microvolt_per_K": {"300 K": 70, "600 K": 98, "900 K": 86}, "undoped_seebeck_coefficient_by_axis_microvolt_per_K": {"a": {"300 K": -5, "600 K": 0, "900 K": 8}, "c": {"300 K": -49, "600 K": -70, "900 K": -80}}, "undoped_conductivity_over_relaxation_time_1e18_per_ohm_m_s": {"300 K": 110, "600 K": 110, "900 K": 110}, "undoped_conductivity_over_relaxation_time_by_axis_1e18_per_ohm_m_s": {"a": {"300 K": 120, "600 K": 120, "900 K": 130}, "c": {"300 K": 82, "600 K": 83, "900 K": 85}}, "undoped_carriers_of_each_sign_per_cm3": {"300 K": 1e+21, "600 K": 1.1e+21, "900 K": 1.2e+21}, "fermi_level_below_the_valence_band_top_eV": {"300 K": [0.7, 0.71, 0.71, 0.78], "600 K": [0.72, 0.72, 0.73, 0.81], "900 K": [0.74, 0.74, 0.75, 0.84]}, "conductivity_mass_in_electron_masses": {"300 K": [0.36, 0.36, 0.36, 0.38], "600 K": [0.37, 0.37, 0.37, 0.39], "900 K": [0.38, 0.38, 0.38, 0.41]}, "seebeck_mass_in_electron_masses": {"300 K": [0.43, 0.43, 0.43, 0.44], "600 K": [0.43, 0.43, 0.43, 0.43], "900 K": [0.43, 0.43, 0.43, 0.43]}, "highest_power_factor_over_relaxation_time_1e10_W_per_m_K2_s": {"900 K": 0.05}, "doping_at_that_power_factor_per_cm3": {"900 K": 1e+21}, "seebeck_coefficient_at_that_power_factor_microvolt_per_K": {"900 K": 2}, "overlap_of_these_bands_eV": 0.77}, "ground_state": {"method": "r²SCAN", "program": "dft", "energy_above_hull_meV_per_atom": 12, "magnetic_order": "none"}, "notes_on_the_results": {"notes": ["The undoped crystal's own electrons and holes change the coefficient by 10 μV/K or more up to 10²¹ per cm³ at 300 K, up to 10²¹ at 600 K and up to 10²¹ at 900 K, and the second set's often at heavier doping and lower temperature too. Those values, of which some even have their sign reversed, hang on the overlap, and on giving electrons and holes the same relaxation time. HSE06 gives these bands no gap.", "The bands have an overlap of 0.77 eV, against an overlap of 0.79 eV without spin–orbit coupling. A narrow gap or an overlap can change much with the method, and these results with it.", "Within 0.3 eV of their top, the valence bands have maxima at a point near k = (0, 0, 0.17) (2 valleys, with one spin) and at Γ (one valley, 0.08 eV lower). Here k is in the reciprocal axes of the conventional cell. Valleys with a barrier of under 15 meV between them count as one. Where the coupling parts the spins, a valley that is named for a point may lie beside it.", "BoltzTraP2 interpolated the bands from 690 k-points that symmetry leaves distinct, and misses further points in and around the overlap by about 1 meV.", "If the real crystal has a gap, even HSE06 may leave it too narrow or closed, since the structure was relaxed without one, which can move the bonds that set it.", "The undoped values hang on the overlap, and the coefficient above all on the assumption that electrons and holes have the same relaxation time. At 300, 600 and 900 K the two sets disagree even in its sign, so the bands alone don't settle it.", "The highest power factor is sought among the dopings of 10¹⁷ to 10²¹ per cm³ that give the coefficient the carriers' own sign, and leave the Fermi level within 0.5 eV of the overlap. At 900 K it is still rising at one of those limits. At 300 and 600 K there is no such doping. At 900 K its coefficient is under 100 μV/K in size, so the carriers' own conduction of heat would leave a poor thermoelectric.", "The remaining notes are on the crystal's structure and ground state.", "The crystal lies 12 meV per atom above another structure of this formula, one from our own calculations in space group P6_3mc."]}, "run_times": {"this_property": ["r²SCAN+SOC single point with band energies, 4 runs (6 atoms, 600 k-points): from 29 s (bands at 48 k-points) to 84 s (bands at 251 k-points) on 16 vCPUs (AMD EPYC), summing to 3.3 min.", "BoltzTraP2, band interpolation and Boltzmann transport (6 atoms, 20 bands, 690 irreducible k-points): 72 s on 4 vCPUs (AMD EPYC).", "BoltzTraP2, band interpolation and search for valleys (6 atoms, 20 bands, 690 irreducible k-points): 49 s on 4 vCPUs (AMD EPYC).", "Together these used 61 vCPU-minutes."]}}